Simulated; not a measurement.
{"formula": "BaMg(SeO4)2", "space_group": "R-3", "property": "Seebeck coefficient against doping and temperature", "of": {"carriers": "electrons"}, "method": {"name": "Boltzmann equation at a constant relaxation time, on r²SCAN's bands with spin–orbit coupling", "program": "The DFT code and BoltzTraP2 26.3.1", "known_error": "In our only tests with gaps over 1 eV in r²SCAN, on three oxides and TiCoSb, whose gaps reach 2.2 eV, it fell short of all 14 measured coefficients, typically by a third."}, "notes": ["BoltzTraP2 interpolated the bands from 95 k-points that symmetry leaves distinct, and misses further points near the edges by about 1 meV.", "Each mass is that of one parabolic band with as many electrons and the same conductivity or Seebeck coefficient.", "The values without an axis are for grains of all orientations side by side.", "While one sign of carrier conducts, the coefficient depends on how the relaxation time changes with energy, and not on its length. The second set of values has scattering in proportion to the density of states, which in doped crystals missed measurements by more, nearly always falling short, and sometimes had the wrong sign.", "The highest power factor is sought among the dopings of 10¹⁷ to 10²¹ per cm³ that give the coefficient the carriers' own sign, and leave the Fermi level within 0.5 eV of the gap.", "Doping only moves the Fermi level in the static crystal's bands, which is crude at 10²¹ per cm³. Phonon drag and polarons are left out, and whether the crystal can be so doped or so heated isn't calculated.", "The remaining notes are on the crystal's structure and ground state.", "The gap in r²SCAN is typically 20 to 30% too narrow, by our tests."], "caution": "Some of these results are doubtful; see the notes after them.", "structure": {"cell": {"a": 5.044, "c": 22.519}, "sites": [["Ba", "3a", 0, 0, 0], ["Mg", "3b", 0, 0, 0.5], ["Se", "6c", 0, 0, 0.2417], ["O", "6c", 0, 0, 0.3151], ["O", "18f", 0.0129, 0.3612, 0.8882]], "relaxed_in": "r²SCAN", "starting_structure": "a calculated one from the Alexandria database"}, "values": {"net_doping_per_cm3": [1e+18, 1e+19, 1e+20, 1e+21], "seebeck_coefficient_microvolt_per_K": {"300 K": [-418, -226, -76, null], "600 K": [-509, -313, -136, null], "900 K": [-563, -366, -180, null]}, "seebeck_coefficient_with_scattering_by_density_of_states_microvolt_per_K": {"300 K": [-366, -180, -47, null], "600 K": [-456, -262, -93, null], "900 K": [-508, -311, -130, null]}, "seebeck_coefficient_by_axis_microvolt_per_K": {"a": {"300 K": [-418, -226, -76, null], "600 K": [-509, -313, -136, null], "900 K": [-564, -367, -181, null]}, "c": {"300 K": [-417, -226, -76, null], "600 K": [-508, -312, -135, null], "900 K": [-562, -365, -179, null]}}, "conductivity_over_relaxation_time_1e18_per_ohm_m_s": {"300 K": [0.049, 0.49, 4.6, null], "600 K": [0.047, 0.47, 4.4, null], "900 K": [0.044, 0.44, 4.2, null]}, "conductivity_over_relaxation_time_by_axis_1e18_per_ohm_m_s": {"a": {"300 K": [0.053, 0.52, 4.9, null], "600 K": [0.05, 0.5, 4.7, null], "900 K": [0.047, 0.47, 4.5, null]}, "c": {"300 K": [0.043, 0.43, 4.0, null], "600 K": [0.041, 0.4, 3.8, null], "900 K": [0.038, 0.38, 3.6, null]}}, "fermi_level_above_the_conduction_band_bottom_eV": {"300 K": [-0.06, 0.01, 0.13, null], "600 K": [-0.18, -0.05, 0.11, null], "900 K": [-0.32, -0.13, 0.08, null]}, "conductivity_mass_in_electron_masses": {"300 K": [0.57, 0.57, 0.61, null], "600 K": [0.6, 0.6, 0.63, null], "900 K": [0.63, 0.64, 0.66, null]}, "seebeck_mass_in_electron_masses": {"300 K": [0.55, 0.56, 0.57, null], "600 K": [0.56, 0.56, 0.57, null], "900 K": [0.57, 0.57, 0.58, null]}, "highest_power_factor_over_relaxation_time_1e10_W_per_m_K2_s": {"300 K": 3.0, "600 K": 8.2, "900 K": 14}, "doping_at_that_power_factor_per_cm3": {"300 K": 4e+19, "600 K": 1e+20, "900 K": 2e+20}, "seebeck_coefficient_at_that_power_factor_microvolt_per_K": {"300 K": -131, "600 K": -136, "900 K": -140}, "gap_of_these_bands_eV": 4.62}, "ground_state": {"method": "r²SCAN", "program": "dft", "energy_above_hull_meV_per_atom": 18, "magnetic_order": "none"}, "notes_on_the_results": {"notes": ["The bands have a gap of 4.62 eV, against a gap of 4.64 eV without spin–orbit coupling.", "Within 0.3 eV of their bottom, the conduction bands have minima at Γ (one valley).", "A null Seebeck coefficient at one doping is where the Fermi level would lie over 0.5 eV beyond the gap, which wasn't calculated."]}, "run_times": {"this_property": ["r²SCAN+SOC single point with band energies, 3 runs (12 atoms, 64 k-points): from 11 s (bands at 19 k-points) to 22 s (bands at 46 k-points) on 16 vCPUs (Intel Xeon), summing to 51 s.", "BoltzTraP2, band interpolation and Boltzmann transport (12 atoms, 11 bands, 95 irreducible k-points): 6 s on 4 vCPUs (Intel Xeon).", "BoltzTraP2, band interpolation and search for valleys (12 atoms, 11 bands, 95 irreducible k-points): 3 s on 4 vCPUs (Intel Xeon).", "Together these used 14 vCPU-minutes."]}}